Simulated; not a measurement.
{"property": "how strain changes a hop's barrier", "host": "zinc-blende AlAs", "formula": "AlAs", "defect": "an interstitial He", "symbol": "He_i", "method": "Plane-wave PAW DFT, in a supercell of 256 sites with one k-point away from Γ, Gaussian smearing of 0.01 eV and no symmetry, at 0 K and without vibrations, dispersion or spin–orbit coupling. The starts are the lowest form and the highest saddle of the lowest path for long-range travel that a search with elastic bands had found in r²SCAN, without strain and with an older build. r²SCAN relaxed the atoms to 0.005 eV/Å without strain, and to 0.01 at each strain of the series. The saddle, to twice those forces, came from a minimum-mode search that tested its curvature and order once but not its ends, and was mostly followed by relaxations across that mode and our own Newton steps along it. HSE06 and PBEsol each moved the atoms again, without strain. Each method has its own lattice and elastic constants, and its cutoff's middle is 450 eV in r²SCAN, 390 eV in HSE06 and 390 eV in PBEsol. Each relaxed cell was searched for lower electronic states. A strained one starts from the unstrained structure and magnetic order, so another form may come lower under strain. Dipoles come from the stress less the perfect supercell's, averaged over the defect's own symmetry.", "known_error": "This kind missed its check against measurements. The main methods missed five measured migration volumes, all small, by 93% of their mean size on average. Only one was in a host with a gap, germanium, where r²SCAN has the right sign but over twice the size. No saddle's anisotropy was checked. A migration volume can depend on the supercell's size, mostly in oxides and Ge. In r²SCAN a larger supercell changed 13 of 77 migration volumes by over 10% and 0.5 Å³, with a median of 19% among those. Ten of them were among the 32 in oxides, and two among the five in Ge.", "definitions": "Strain and stress are positive in tension. The conventional cell's a lies along x and its b in the plane of x and y, and tensors are listed as xx, yy, zz, yz, xz and xy. The elastic dipole is minus the formation energy's slope in the strain, with the atoms' chemical potentials fixed. The relaxation volume is that energy's slope in the pressure, where 1 Å³ is 6.24 meV/GPa. It's the crystal's change of volume at a fixed number of sites. An atom's listed neighbours are only its nearest, and may leave out bonds that are over about a tenth longer. The barrier is the saddle's energy over the lowest form's, which needn't lie beside it, and leaves out the defect's formation. The migration dipole is the saddle's less the mean over the lowest form's orientations, and a positive migration volume means that pressure raises the barrier. Under biaxial strain the crystal is a film on the named plane with a free face, and under uniaxial stress a bar along the named direction with free sides, both by linear elasticity. Slopes are for the printed orientation under each equivalent plane or direction. The series takes at each sign the one that lowers the energy most, as if the defect could turn, and does so for the form and the saddle separately, so it gives the easiest copy of this hop, which needn't be enough for long-range travel. The barrier's slopes hold only while a strain splits the lowest form's orientations by less than kT.", "notes": ["This charge needn't be the stable one at a given Fermi level."], "host_crystal": {"space_group": "F-43m", "a_b_c_Å": {"r²SCAN": [5.679, 5.679, 5.679], "HSE06": [5.683, 5.683, 5.683], "PBEsol": [5.674, 5.674, 5.674]}, "volume_per_atom_Å3": {"r²SCAN": 22.89, "HSE06": 22.94, "PBEsol": 22.84}, "bulk_modulus_GPa": {"r²SCAN": 76, "HSE06": 76, "PBEsol": 72}, "elastic_constants_in_r²SCAN_GPa": {"C11": 116, "C12": 55, "C44": 58}, "band_gap_eV": {"r²SCAN": 1.81, "HSE06": 2.09, "PBEsol": 1.34}, "gap_under_pressure_meV_per_GPa": {"r²SCAN": -19.6, "HSE06": -21.4, "PBEsol": -23.3}}, "lowest_form": {"charge": 0, "net_spin_μB": 0, "structure_in_r²SCAN": {"point_group_within_0.04_Å": "-43m", "in_words": "One He lies between the sites, with 4 Al at 2.50 Å and 6 As at 2.85 Å.", "nearest_atoms_Å": ["He 0.00 0.00 0.00", "Al 1.45 -1.45 1.45", "Al -1.45 1.45 1.45", "Al -1.45 -1.45 -1.45", "Al 1.45 1.45 -1.45", "As -2.85 0.00 0.00", "As 0.00 -2.85 0.00", "As 2.85 0.00 0.00", "As 0.00 2.85 0.00", "As 0.00 0.00 2.85", "As 0.00 0.00 -2.85"]}, "Bader_charges_and_volumes_in_r²SCAN": "He -0.08 e and 6.2 Å³; the perfect host's Al +2.11 e and 7.2 Å³; the perfect host's As -2.11 e and 38.6 Å³", "elastic_dipole_eV": {"r²SCAN": [1.9, 1.9, 1.9, 0.0, 0.0, 0.0], "HSE06": [1.8, 1.8, 1.8, 0.0, 0.0, 0.0], "PBEsol": [1.7, 1.7, 1.7, 0.0, 0.0, 0.0]}, "relaxation_volume_Å3": {"r²SCAN": 4.0, "HSE06": 3.9, "PBEsol": 3.7}}, "saddle": {"charge": 0, "net_spin_μB": 0, "structure_in_r²SCAN": {"point_group_within_0.04_Å": "3m", "in_words": "One He lies between the sites, with 3 As at 2.43 Å and 3 Al at 2.44 Å.", "nearest_atoms_Å": ["He 0.00 0.00 0.00", "As -0.83 -2.13 0.83", "Al 0.68 -0.68 2.24", "As 2.13 0.83 0.83", "As -0.83 0.83 -2.13", "Al -2.24 -0.68 -0.68", "Al 0.68 2.24 -0.68"]}, "Bader_charges_and_volumes_in_r²SCAN": "He -0.09 e and 6.1 Å³", "elastic_dipole_eV": {"r²SCAN": [3.2, 3.2, 3.2, -1.7, 1.7, 1.7], "HSE06": [3.1, 3.1, 3.1, -1.7, 1.7, 1.7], "PBEsol": [2.9, 2.9, 2.9, -1.6, 1.6, 1.6]}, "relaxation_volume_Å3": {"r²SCAN": 6.8, "HSE06": 6.6, "PBEsol": 6.5}}, "hop": {"largest_moves_between_its_ends": "He by (-1.4, 1.4, 1.4) Å", "barrier_eV": {"r²SCAN": 0.74, "HSE06": 0.71, "PBEsol": 0.66}, "migration_dipole_eV": {"r²SCAN": [1.3, 1.3, 1.3, -1.7, 1.7, 1.7], "HSE06": [1.3, 1.3, 1.3, -1.7, 1.7, 1.7], "PBEsol": [1.2, 1.2, 1.2, -1.6, 1.6, 1.6]}, "migration_volume_Å3": {"r²SCAN": 2.8, "HSE06": 2.8, "PBEsol": 2.7}, "slopes_of_the_barrier": {"meV_per_%_of_biaxial_strain": {"(0 0 1), (0 1 0), (1 0 0)": {"r²SCAN": -14, "HSE06": -14, "PBEsol": -12}}, "meV_per_%_of_strain_under_uniaxial_stress": {"[1 1 0], [0 1 -1], [1 0 1]": {"r²SCAN": -25, "HSE06": -24, "PBEsol": -22}, "[1 -1 0], [1 0 -1], [0 1 1]": {"r²SCAN": 11, "HSE06": 10, "PBEsol": 10}}}, "classical_rates_with_an_assumed_prefactor_of_1e13_per_s": {"at_400_°C": {"log10_of_hops_per_s": {"r²SCAN": 7.4, "HSE06": 7.7, "PBEsol": 8.0}, "factor_at_1_GPa_of_pressure": {"r²SCAN": 0.74, "HSE06": 0.74, "PBEsol": 0.74}, "range_of_the_methods_in_decades": 0.6}}}, "agreement_of_the_methods": "Each of the defect's volumes and slopes has 3 methods. Of the 6 that aren't close to zero, they agree on every sign, and their range is a median 7% of the largest size.", "series_in_r²SCAN": {"hydrostatic_pressure": {"volume_change_%": [-1.5, 0.0, 1.5], "pressure_GPa": [1.17, 0.0, -1.1], "lowest_form": {"change_in_formation_energy_meV": [29, 0, -28], "mean_distance_from_He_to_its_4_nearest_Al_Å": [2.492, 2.504, 2.517]}, "saddle": {"change_in_formation_energy_meV": [49, 0, -48], "mean_distance_from_He_to_its_3_nearest_As_Å": [2.422, 2.432, 2.441]}, "barrier_eV": [0.762, 0.742, 0.722]}, "biaxial_strain_on_(0 0 1)_unless_another_is_named": {"strain_%": [-2.0, -1.0, 0.0, 1.0, 2.0], "stress_GPa": [-2.55, -1.23, 0.0, 1.15, 2.24], "volume_change_per_unit_strain": 1.05, "lowest_form": {"change_in_formation_energy_meV": [48, 22, 0, -18, -31], "mean_distance_from_He_to_its_4_nearest_Al_Å": [2.487, 2.496, 2.504, 2.513, 2.521]}, "saddle": {"change_in_formation_energy_meV": [69, 34, 0, -34, -66], "mean_distance_from_He_to_its_3_nearest_As_Å": [2.417, 2.424, 2.432, 2.439, 2.447]}, "barrier_eV": [0.762, 0.754, 0.742, 0.726, 0.707]}, "uniaxial_stress_along_[1 1 0]_unless_another_is_named": {"strain_%": [-1.0, 0.0, 1.0], "stress_GPa": [-1.2, 0.0, 1.15], "volume_change_per_unit_strain": 0.52, "lowest_form": {"change_in_formation_energy_meV": [10, 0, -9], "mean_distance_from_He_to_its_4_nearest_Al_Å": [2.5, 2.504, 2.508]}, "saddle": {"direction": ["[1 -1 0]", null, "[1 1 0]"], "change_in_formation_energy_meV": [-1, 0, -34], "mean_distance_from_He_to_its_3_nearest_As_Å": [2.431, 2.432, 2.439]}, "barrier_eV": [0.73, 0.742, 0.717]}}, "run_times": ["r²SCAN relaxation and search for lower states of the perfect supercell, in the DFT code (256 atoms): 180 s on 32 vCPUs (AMD EPYC).", "r²SCAN relaxation and search for lower states, in the DFT code (257 atoms): 309 s on 32 vCPUs (AMD EPYC 9755).", "r²SCAN relaxations and searches for lower states under strain of the perfect supercell, in the DFT code, 4 runs (256 atoms): 453 to 918 s each on 32 vCPUs (AMD EPYC).", "r²SCAN relaxations and searches for lower states under strain, in the DFT code (257 atoms): 2,963 s on 32 vCPUs (AMD EPYC 9755).", "r²SCAN saddle search and search for lower states, in the DFT code (257 atoms): 1,223 s on 32 vCPUs (Intel Xeon 6975P-C).", "r²SCAN saddle searches and searches for lower states under strain, in the DFT code (257 atoms): 2,523 s on 32 vCPUs (AMD EPYC 9755).", "HSE06 relaxation and search for lower states of the perfect supercell, in the DFT code (256 atoms): 62 s on one H200.", "HSE06 relaxation and search for lower states, in the DFT code (257 atoms): 68 s on one H100.", "HSE06 saddle search and search for lower states, in the DFT code (257 atoms): 65 s on one H100.", "PBEsol relaxation and search for lower states of the perfect supercell, in the DFT code (256 atoms): 256 s on 16 vCPUs (AMD EPYC).", "PBEsol relaxation and search for lower states, in the DFT code (257 atoms): 350 s on 16 vCPUs (Intel Xeon 6975P-C).", "PBEsol saddle search and search for lower states, in the DFT code (257 atoms): 397 s on 16 vCPUs (AMD EPYC 9755)."]}